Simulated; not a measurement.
{"formula": "SrIrCu3", "space_group": "Cmcm", "property": "relaxed structure and formation energy", "method": {"name": "r²SCAN", "program": "dft", "known_error": "On alloys and other crystals with few anions or none in our tests, it missed measured formation enthalpies by 0.05 eV per atom and volumes by 1.5% on average. Its competing phases and elements may have used any of our builds. Put on one zero, their energies agreed within 0.13 meV per atom in nine of ten, but about one magnetic run in fifty ended in another state."}, "notes": ["A learned potential took the relaxation's first steps, and DFT finished it. No distortion of lower symmetry was looked for, except any that an order of spins or orbitals brings, so the crystal may be unstable against one.", "The values with spin–orbit coupling rest on a further run, with no atom moved. All the others leave it out.", "The hull is built from a list of measured and predicted phases of these elements, in the same method. Most of those were relaxed by a learned potential and then loosely by DFT, which in a few left the potential's cell as it was.", "In our tests the cohesive energies of 22 transition metals missed by 0.4 eV per atom on average, and a compound carries its elements' errors in proportion.", "The states at the Fermi level are averaged over about 0.1 eV.", "A label such as Cu1 counts that element's sites, in the structure's order.", "The formation energy is relative to fcc Sr (ferromagnetic in r²SCAN, unlike the real metal; the moments lower that metal by about 8 meV per Sr atom), fcc Ir and fcc Cu.", "Our list of phases has no other structure of this formula, so none was compared."], "structure": {"cell": {"a": 5.666, "b": 12.092, "c": 4.978}, "sites": [["Sr", "4c", 0, 0.398, 0.25], ["Ir", "4a", 0, 0, 0], ["Cu", "4c", 0, 0.8086, 0.25], ["Cu", "8g", 0.2155, 0.1587, 0.25]], "relaxed_in": "r²SCAN", "before_relaxation": {"source": "a calculated one from the Alexandria database", "space_group": "Cmcm", "cell": {"a": 5.728, "b": 12.235, "c": 5.012}, "sites": [["Sr", "4c", 0, 0.3982, 0.25], ["Ir", "4a", 0, 0, 0], ["Cu", "4c", 0, 0.8091, 0.25], ["Cu", "8g", 0.2166, 0.1586, 0.25]]}}, "values": {"formation_energy_eV_per_atom": -0.03, "energy_above_hull_meV_per_atom": 120, "cohesive_energy_eV_per_atom": 4.15, "band_gap_eV": 0.0, "states_at_fermi_level_per_eV_per_atom": 0.42, "unenhanced_sommerfeld_coefficient_mJ_per_K2_per_mol_of_atoms": 0.99, "density_g_per_cm3": 9.16, "volume_Å3_per_atom": 17.05, "magnetic_order": "none", "formation_energy_with_spin_orbit_eV_per_atom": -0.029, "band_gap_with_spin_orbit_eV": 0.0, "states_at_fermi_level_with_spin_orbit_per_eV_per_atom": 0.43, "dimensions_of_bonding": 3, "is_polar": false, "nearest_neighbours_Å": {"Cu–Cu": 2.43, "Ir–Ir": 2.49, "Sr–Cu": 3.03}, "neighbours": {"Sr": "12 Cu (8 at 3.03 to 3.14 and 4 at 3.53 to 3.54 Å), 4 Ir at 3.33 Å and 2 Sr at 3.50 Å", "Ir": "2 Ir at 2.49 Å, 6 Cu (4 at 2.59 and 2 at 2.63 Å) and 4 Sr at 3.33 Å [icosahedron]", "Cu1": "6 Cu (2 at 2.43 and 4 at 2.80 Å), 2 Ir at 2.63 Å and 2 Sr at 3.03 Å", "Cu2": "4 Cu (1 at 2.43, 1 at 2.44 and 2 at 2.80 Å), 2 Ir at 2.59 Å and 4 Sr (2 at 3.04, 1 at 3.14 and 1 at 3.54 Å) [3 more Cu at 3.22 to 3.35 Å]"}, "lowest_mixture_of_other_formulas": [{"formula": "SrCu13", "space_group": "Fm-3c", "share_of_atoms": 0.646, "formation_energy_eV_per_atom": -0.031, "structure_is_by_analogy": true}, {"formula": "SrIr", "space_group": "P6_3/mmc", "share_of_atoms": 0.215, "formation_energy_eV_per_atom": -0.361, "structure_is_by_analogy": true}, {"formula": "SrIr2", "space_group": "P4_132", "share_of_atoms": 0.139, "formation_energy_eV_per_atom": -0.379, "structure_is_from": "our own calculations"}], "energy_above_that_mixture_meV_per_atom": 120}, "notes_on_the_results": {"notes": ["No lower state came from starting with parallel or opposed spins."]}, "run_times": {"relaxation_and_ground_state": ["The learned potential PET-MAD, first guess at the structure, which DFT may not use (10 atoms): 12 s on 4 vCPUs (AMD EPYC).", "r²SCAN single point, 8 runs (10 atoms): from 12 s (200 k-points, light settings) to 29 s (504 k-points) on 4 vCPUs (Intel Xeon), summing to 2.5 min.", "r²SCAN single point, 5 runs (spin-polarised, light settings): from 6 s (10 atoms, 200 k-points) to 35 s (20 atoms, 128 k-points) on 16 vCPUs, summing to 1.8 min.", "r²SCAN relaxation, 2 runs (10 atoms): 12 s (504 k-points, 5 steps) and 16 s (216 k-points, 7 steps) on 16 vCPUs.", "r²SCAN single point with band energies (10 atoms, 256 k-points, bands at 218 k-points): 13 s on 16 vCPUs (AMD EPYC).", "r²SCAN single point with density of states (10 atoms, 150 k-points, 1,200-point k-mesh for the density of states): 13 s on 16 vCPUs (Intel Xeon).", "r²SCAN+SOC single point with density of states (10 atoms, 150 k-points, 1,200-point k-mesh for the density of states): 28 s on 16 vCPUs (AMD EPYC).", "Together these used 62 vCPU-minutes."]}}